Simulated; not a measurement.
{"formula": "Dy3NS3", "space_group": "Pnma", "property": "dielectric response", "method": {"name": "r²SCAN perturbation theory, at 0 K", "program": "our DFT code", "known_error": "In our tests against measurements, in r²SCAN, electronic permittivities of main-group and closed-shell compounds were typically 4% too high (65 crystals), and static ones under 20 were 4% off (85, mostly measured at room temperature), but no tested crystal had 4f in the core without being an oxide."}, "notes": ["The indices and the reflectance, at normal incidence, hold well below the gap and above the vibrations, and the polarisability is by Clausius and Mossotti's relation. A single permittivity is a mean over directions, and the single index and the reflectance follow from the mean electronic permittivity. The principal indices are listed lowest first, and the birefringence is their spread.", "Tensors have x along a and y in the plane of a and b, and a Born tensor is that of the atom at its site's listed position, with a row for each direction of the field. An element's sites are numbered in the structure's order.", "The listed frequencies are harmonic, at Γ and transverse, with each degenerate set given once. Stability away from Γ wasn't calculated.", "The remaining notes are on the crystal's structure and ground state.", "Dy is calculated as trivalent, with its 4f electrons held in the core, so their moment and levels are left out. Its PAW file is pslibrary's, regenerated with an added f projector that was set by agreement with VASP.", "The gap in r²SCAN is typically 20 to 30% too narrow, by our tests."], "caution": "The crystal's structure or ground state is in some doubt; see the notes after the results.", "structure": {"cell": {"a": 11.92, "b": 3.814, "c": 12.867}, "sites": [["Dy", "4c", 0.0486, 0.25, 0.1425], ["Dy", "4c", 0.065, 0.25, 0.6323], ["Dy", "4c", 0.2104, 0.25, 0.8591], ["N", "4c", 0.0335, 0.25, 0.7982], ["S", "4c", 0.0942, 0.25, 0.4015], ["S", "4c", 0.2764, 0.25, 0.1915], ["S", "4c", 0.3674, 0.25, 0.4902]], "relaxed_in": "r²SCAN", "starting_structure": "a calculated one from the Materials Project"}, "values": {"static_permittivity": 18.3, "electronic_permittivity": 6.43, "ionic_permittivity": 11.9, "refractive_index": 2.54, "principal_refractive_indices": [2.516, 2.53, 2.561], "birefringence": 0.045, "reflectance_below_the_gap": 0.189, "electronic_polarisability_Å3_per_formula_unit": 22.5, "static_permittivity_tensor": [[16.7, 0, 0], [0, 18.4, 0], [0, 0, 19.9]], "electronic_permittivity_tensor": [[6.4, 0, 0], [0, 6.56, 0], [0, 0, 6.33]], "born_charges_e": [{"site": "Dy1", "mean": 3.82, "tensor": [[3.66, 0, 0.13], [0, 4.29, 0], [-0.13, 0, 3.49]]}, {"site": "Dy2", "mean": 3.86, "tensor": [[3.4, 0, 0.49], [0, 3.86, 0], [0.34, 0, 4.32]]}, {"site": "Dy3", "mean": 3.82, "tensor": [[4.12, 0, 0.17], [0, 4.07, 0], [0.16, 0, 3.27]]}, {"site": "N", "mean": -3.68, "tensor": [[-3.3, 0, -0.08], [0, -3.8, 0], [0.11, 0, -3.92]]}, {"site": "S1", "mean": -2.69, "tensor": [[-3.03, 0, 0.01], [0, -2.67, 0], [-0.14, 0, -2.37]]}, {"site": "S2", "mean": -2.6, "tensor": [[-2.75, 0, 0.07], [0, -2.92, 0], [0.02, 0, -2.14]]}, {"site": "S3", "mean": -2.53, "tensor": [[-2.1, 0, -0.19], [0, -2.83, 0], [-0.42, 0, -2.66]]}], "infrared_active_frequencies_cm-1": [48, 65, 70, 76, 79, 102, 106, 108, 131, 139, 149, 153, 172, 181, 190, 194, 195, 206, 206, 214, 234, 262, 266, 287, 290, 316, 318, 438, 475, 504, 578, 590], "permittivity_that_each_adds": [0.01, 0.54, 0.01, 0.31, 0.01, 0.0, 0.36, 0.32, 0.92, 0.48, 0.87, 0.01, 0.14, 0.31, 2.95, 0.13, 1.6, 0.07, 0.29, 0.09, 0.37, 0.36, 0.41, 0.03, 0.02, 0.02, 0.05, 0.54, 0.26, 0.13, 0.05, 0.22], "other_optical_frequencies_cm-1": [38, 43, 50, 54, 55, 69, 70, 78, 80, 82, 84, 93, 100, 100, 102, 120, 126, 128, 139, 158, 172, 176, 185, 188, 192, 197, 199, 201, 215, 220, 223, 229, 239, 243, 244, 246, 254, 266, 280, 288, 298, 312, 436, 439, 441, 471, 501, 597, 622], "highest_polar_longitudinal_frequency_cm-1": 630}, "ground_state": {"method": "r²SCAN", "program": "our DFT code", "energy_above_hull_meV_per_atom": 6, "magnetic_order_without_4f_moments": "none"}, "notes_on_the_results": {"notes": ["Of the 11.9 that the ions add to the mean permittivity, 2.95 comes from the vibration at 190 cm⁻¹ (kinetic energy 85% S and 15% Dy) and 1.60 from that at 195 cm⁻¹ (76% S and 24% Dy). The lowest vibration that adds 0.1 or more is at 65 cm⁻¹ (84% Dy and 16% S), and adds 0.54. The polar vibrations' mean frequency, weighted by what each adds and taken over inverse squares, is 149 cm⁻¹.", "The lowest optical vibration's kinetic energy is 84% Dy and 14% S, and the highest one's 95% N.", "The structure's symmetry forbids piezoelectricity.", "The remaining notes are on the crystal's structure and ground state.", "Learned potentials relaxed some other structures of this formula and put them higher, and DFT didn't calculate them, so one may still be lower."]}, "run_times": {"this_property": ["Our DFT code, r²SCAN DFPT Γ-point phonons, permittivity and Born charges with their ground state (28 atoms, 32 k-points, 192-point k-mesh for the field's response in a reduced basis): 27 min on 16 vCPUs (Intel Xeon)."]}}